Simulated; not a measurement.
{"series": "Ta(CH2)(CH3)* → Ta(CH3)* + CH2*, on the clean faces of conductors", "what_changes": "the face", "about": "These values are gathered from the members' own records, and the series may have further members that aren't given here. A pair of members is compared in the methods that have both. The methods disagree on it if two put it in opposite orders, each by more than any stated margin, and it's otherwise too close to tell if one is within that margin. Signs are counted likewise. A percentage is null where the mean size is within the margin. Agreement between methods doesn't show that they're right.", "quantities": [{"quantity": "the reaction's energy, in eV", "methods_and_checks": ["Plane-wave PAW DFT. rev-vdW-DF2 made the structures and vibrations, from starts that learned potentials proposed, and r²SCAN+rVV10, optB88-vdW and RPBE are single points on those structures. optB88-vdW is close kin to rev-vdW-DF2, so their agreement shows little, and RPBE has no dispersion, so it binds large fragments too weakly. A star marks what is adsorbed. Each fragment is alone in its cell on a clean face, where a film that grows is crowded and rough. Energies are electronic, with no zero-point energy unless they say so. Against 9 binding energies of H, O and small molecules on Ru, Rh and Ir, derived from measurements, the mean absolute error was 0.33 eV (29% of the mean size) in rev-vdW-DF2, 0.49 (43%) in r²SCAN+rVV10, 0.33 (29%) in optB88-vdW and 0.29 (25%) in RPBE. In rev-vdW-DF2, all of them were too strong. RPBE's error is mostly that of NH₃ and two alkanes, which it binds too weakly or not at all. In rev-vdW-DF2, 7 differences between them of over 0.2 eV (0.61 on average) were 25% off, and 100% had the right sign. So rev-vdW-DF2 missed our pass mark (0.2 eV and 25%, with differences under 50% off and 85% right in sign). Trends between faces are barely tested. No measured case had a halogen, a precursor or a large ligand, or was on Mo or a compound. In all 26 whole reactions that were checked against tabulated enthalpies (of metal halides, carbonyls and RuO₄), all four methods put the way from the gaseous precursor to the film too far uphill, by a mean 1.6 to 1.9 eV a molecule (47% to 57% of the mean size). Their spread doesn't show this error, and how it's shared among the steps is unknown."], "members": [{"member": "Al₃Ta(110)", "rev-vdW-DF2": 0.78, "r²SCAN+rVV10": 0.97, "optB88-vdW": 0.7, "RPBE": 0.7}, {"member": "TaSi₂(10-12)", "note": "CH2* moves an atom of the slab by 0.92 Å, so it doesn't simply lie on the face as that was cut.", "rev-vdW-DF2": 0.03, "r²SCAN+rVV10": 0.14, "optB88-vdW": 0.03, "RPBE": 0.09}, {"member": "ε-TaN(10-11)", "rev-vdW-DF2": 0.24, "r²SCAN+rVV10": 0.2, "optB88-vdW": 0.17, "RPBE": -0.07}], "agreement": {"margin": 0.05, "all methods but RPBE": {"on_each_member's_sign": {"agree": 2, "disagree": 0, "too_close_to_tell": 1}, "on_each_pair's_order": {"agree": 3, "disagree": 0}}, "all methods": {"on_each_member's_sign": {"agree": 1, "disagree": 1, "too_close_to_tell": 1}, "on_each_pair's_order": {"agree": 2, "disagree": 1}}, "r²SCAN+rVV10 against rev-vdW-DF2": {"on_each_member's_sign": {"agree": 2, "disagree": 0, "too_close_to_tell": 1}, "on_each_pair's_order": {"agree": 3, "disagree": 0}, "mean_difference": 0.0867, "mean_absolute_difference_as_percent_of_the_mean_size": 32.4, "mean_absolute_difference_in_changes_between_members_as_percent_of_their_mean_size": 30.7}, "optB88-vdW against rev-vdW-DF2": {"on_each_member's_sign": {"agree": 2, "disagree": 0, "too_close_to_tell": 1}, "on_each_pair's_order": {"agree": 3, "disagree": 0}, "mean_difference": -0.05, "mean_absolute_difference_as_percent_of_the_mean_size": 14.3, "mean_absolute_difference_in_changes_between_members_as_percent_of_their_mean_size": 10.7}, "RPBE against rev-vdW-DF2": {"on_each_member's_sign": {"agree": 1, "disagree": 1, "too_close_to_tell": 1}, "on_each_pair's_order": {"agree": 2, "disagree": 1}, "mean_difference": -0.11, "mean_absolute_difference_as_percent_of_the_mean_size": 42.9, "mean_absolute_difference_in_changes_between_members_as_percent_of_their_mean_size": 49.3}}}, {"quantity": "the barrier, as the rise from the reactants to the highest of them, the top and the products, in eV", "methods_and_checks": ["Plane-wave PAW DFT. rev-vdW-DF2 made the structures and vibrations, from starts that learned potentials proposed, and r²SCAN+rVV10, optB88-vdW and RPBE are single points on those structures. optB88-vdW is close kin to rev-vdW-DF2, so their agreement shows little, and RPBE has no dispersion, so it binds large fragments too weakly. A star marks what is adsorbed. Each fragment is alone in its cell on a clean face, where a film that grows is crowded and rough. Energies are electronic, with no zero-point energy unless they say so. Against 15 barriers of small molecules on Ru, Rh, Ir and NiAl, derived from measurements (three are those of functionals that match molecular beams, one of them RPBE), the mean absolute error was 0.41 eV (46% of the mean size) in rev-vdW-DF2, 0.50 (55%) in r²SCAN+rVV10, 0.35 (39%) in optB88-vdW and 0.16 (18%) in RPBE. On average rev-vdW-DF2 put the 7 from the gas 0.56 eV (77%) too low, the 5 splittings on the surface 0.29 eV (31%) too low and the 3 recombinations 0.28 eV (22%) too high. In rev-vdW-DF2, 29 differences between them of over 0.2 eV (0.87 on average) were 58% off, and 86% had the right sign. So rev-vdW-DF2 missed our pass mark (0.2 eV and 25%, with differences under 50% off and 85% right in sign). RPBE met it. Trends between faces are barely tested. No measured case had a halogen, a precursor or a large ligand, or was on Mo or a silicide. In all 26 whole reactions that were checked against tabulated enthalpies (of metal halides, carbonyls and RuO₄), all four methods put the way from the gaseous precursor to the film too far uphill, by a mean 1.6 to 1.9 eV a molecule (47% to 57% of the mean size). Their spread doesn't show this error, and how it's shared among the steps is unknown."], "members": [{"member": "Al₃Ta(110)", "note": "On a rigid slab the saddle has no imaginary mode, so its lowest one is left out of the rates.", "rev-vdW-DF2": 1.08, "r²SCAN+rVV10": 1.14, "optB88-vdW": 1.01, "RPBE": 0.9}, {"member": "TaSi₂(10-12)", "note": "CH2* moves an atom of the slab by 0.92 Å, so it doesn't simply lie on the face as that was cut.", "rev-vdW-DF2": 0.97, "r²SCAN+rVV10": 1.16, "optB88-vdW": 0.94, "RPBE": 1.12}, {"member": "ε-TaN(10-11)", "rev-vdW-DF2": 0.69, "r²SCAN+rVV10": 0.65, "optB88-vdW": 0.61, "RPBE": 0.44}], "agreement": {"margin": 0.05, "all methods but RPBE": {"on_each_member's_sign": {"agree": 3, "disagree": 0}, "on_each_pair's_order": {"agree": 2, "disagree": 0, "too_close_to_tell": 1}}, "all methods": {"on_each_member's_sign": {"agree": 3, "disagree": 0}, "on_each_pair's_order": {"agree": 2, "disagree": 1}}, "r²SCAN+rVV10 against rev-vdW-DF2": {"on_each_member's_sign": {"agree": 3, "disagree": 0}, "on_each_pair's_order": {"agree": 2, "disagree": 0, "too_close_to_tell": 1}, "mean_difference": 0.07, "mean_absolute_difference_as_percent_of_the_mean_size": 10.6, "mean_absolute_difference_in_changes_between_members_as_percent_of_their_mean_size": 59.0}, "optB88-vdW against rev-vdW-DF2": {"on_each_member's_sign": {"agree": 3, "disagree": 0}, "on_each_pair's_order": {"agree": 3, "disagree": 0}, "mean_difference": -0.06, "mean_absolute_difference_as_percent_of_the_mean_size": 6.6, "mean_absolute_difference_in_changes_between_members_as_percent_of_their_mean_size": 12.8}, "RPBE against rev-vdW-DF2": {"on_each_member's_sign": {"agree": 3, "disagree": 0}, "on_each_pair's_order": {"agree": 2, "disagree": 1}, "mean_difference": -0.0933, "mean_absolute_difference_as_percent_of_the_mean_size": 21.2, "mean_absolute_difference_in_changes_between_members_as_percent_of_their_mean_size": 102.6}}}]}